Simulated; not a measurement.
{"fragment": "RuCl(CO)3", "formula": "RuC3O3Cl", "face": "RuAl(100)", "about": "Part of a network of reactions for the thermal atomic layer deposition of RuAl on itself. The slab was cut from the crystal at rev-vdW-DF2's lattice (a = 2.993 Å), and is 8.8 Å thick, with its lowest 57% of atoms held and Al outermost. In rev-vdW-DF2 it had the lowest surface energy of 8 endings of 5 low-index faces that aren't polar, each in its smallest cell, at chemical potentials midway between those of the film's equilibria with its two neighbouring solids. In rev-vdW-DF2's tests of this slab with Cl, CO and an adatom, a finer k-mesh than the energies' moved an energy of adsorption by up to 0.02 eV (0.9%), a wider cell (where the site was the same) by 0.02 eV (0.9%), and more held layers by 0.02 eV (1.2%), where the percentages are of those energies' mean size.", "method": "Plane-wave PAW DFT. rev-vdW-DF2 made the structures and vibrations, from starts that learned potentials proposed, and r²SCAN+rVV10, optB88-vdW and RPBE are single points on those structures. optB88-vdW is close kin to rev-vdW-DF2, so their agreement shows little, and RPBE has no dispersion, so it binds large fragments too weakly. A star marks what is adsorbed. Each fragment is alone in its cell on a clean face, where a film that grows is crowded and rough. Energies are electronic, with no zero-point energy unless they say so. The slab is Al48Ru36, with its lowest 48 atoms held, in a cell of 1.07 nm² by 27.5 Å, with a dipole correction. Its k-mesh is 2×2 shifted for structures and 3×3 for energies, which are extrapolated from a Gaussian smearing of 0.2 eV. Each energy had a search for lower electronic states. rev-vdW-DF2's also tested for a magnet, and the other methods have spin only where it found one. Free molecules and solids were relaxed in rev-vdW-DF2 too, in cells and meshes of their own, and each method has one cutoff for them and the slab. Atoms count as bonded within 1.22 times the sum of their covalent radii plus 0.1 Å, and hollows of different stacking aren't told apart. Wavenumbers are with the slab held still, so by the reduced mass the stretch of a bond to one of its atoms is too low, by up to about half where that atom is much the lighter.", "search": "The learned potential PET-MAD relaxed 112 starts, which were made by docking it at random sites. It then tried 96 changes to the lowest. Another learned potential relaxed 144 more starts. DFT relaxed 5 of the proposed structures.", "known_errors": ["Against 9 binding energies of H, O and small molecules on Ru, Rh and Ir, derived from measurements, the mean absolute error was 0.33 eV (29% of the mean size) in rev-vdW-DF2, 0.49 (43%) in r²SCAN+rVV10, 0.33 (29%) in optB88-vdW and 0.29 (25%) in RPBE. In rev-vdW-DF2, all of them were too strong. RPBE's error is mostly that of NH₃ and two alkanes, which it binds too weakly or not at all. In rev-vdW-DF2, 7 differences between them of over 0.2 eV (0.61 on average) were 25% off, and 100% had the right sign. So rev-vdW-DF2 missed our pass mark (0.2 eV and 25%, with differences under 50% off and 85% right in sign). Trends between faces are barely tested. No measured case had a halogen, a precursor or a large ligand, or was on Mo or a compound.", "In all 26 whole reactions that were checked against tabulated enthalpies (of metal halides, carbonyls and RuO₄), all four methods put the way from the gaseous precursor to the film too far uphill, by a mean 1.6 to 1.9 eV a molecule (47% to 57% of the mean size). Their spread doesn't show this error, and how it's shared among the steps is unknown.", "A random 75 early fragments were searched again, about three times as hard and from another seed. In rev-vdW-DF2 that found a state over 0.1 eV lower (3% of a mean formation energy) in 6 of them, by at most 0.8 eV. The larger ones among them had had about 50 to 65 starts on PET-MAD, where later ones have 112."], "first_starts_that_became_something_else_on_PET-MAD": {"Ru(CO)3* + Cl*": 10, "RuCl(CO)2* + CO*": 3, "Ru(OCCO)Cl(CO)*": 1}, "formation_energy_eV": {"reaction": "Ru(solid) + 3 CH4(g) + 3 H2O(g) + HCl(g) → RuCl(CO)3* + 9.5 H2(g)", "rev-vdW-DF2": 2.75, "r²SCAN+rVV10": 3.43, "optB88-vdW": 2.37, "RPBE": 4.03, "range": "1.66 eV, 53% of their mean size (1.06 eV without RPBE)", "signs": "agree"}, "in_rev-vdW-DF2": {"bonded": "Ru to 3 Al and 1 Ru; C to 4 Al and 1 Ru; O to 2 Al; Cl to 1 Al", "bonds_to_the_slab_Å": {"Ru1–Al(s)": [2.47, 2.57, 3.14], "Ru1–Ru(s)": [3.12], "C6–Ru(s)": [2.1], "C6–Al(s)": [2.13, 2.17, 2.48, 2.5], "O7–Al(s)": [2.05, 2.06], "Cl8–Al(s)": [2.28]}, "own_bonds_Å": {"Ru1–C2": 1.89, "C2–O3": 1.15, "Ru1–C4": 1.92, "C4–O5": 1.16, "Ru1–C6": 2.08, "C6–O7": 1.41, "Ru1–Cl8": 2.61}, "bader_charge_e": -3.12, "bader_charges_e": {"Ru1": 0.04, "C2": 0.96, "O3": -1.1, "C4": 0.78, "O5": -1.13, "C6": -0.57, "O7": -1.32, "Cl8": -0.76}, "work_function_eV": {"clean": 3.36, "with_it": 4.57}, "d_band_centre_of_the_bonded_atoms_when_clean_eV": -1.24, "largest_move_of_a_slab_atom_Å": 0.19, "poses_and_their_eV_above_it_on_the_structures_mesh": [["Ru to 4 Al and 1 Ru; C to 3 Al and 1 Ru; O to 1 Al; Cl to 1 Al", -0.01], ["Ru to 3 Al and 1 Ru; C to 4 Al and 1 Ru; O to 2 Al; Cl to 1 Al", 0.0], ["Ru to 3 Al and 1 Ru; C to 3 Al and 1 Ru; O to 1 Al; Cl to 1 Al", 0.02], ["Ru to 3 Al; Cl to 1 Al", 0.09]], "structure_Å": "Ru1 0.00 0.00 1.81; C2 -0.81 -0.62 3.40; O3 -1.30 -1.04 4.36; C4 1.76 -0.18 2.57; O5 2.74 -0.47 3.12; C6 -1.10 -1.46 0.82; O7 -1.80 -2.51 1.45; Cl8 -0.16 2.53 2.42; Ru(s) 0.32 0.67 -1.22; Al(s) 2.37 1.05 0.04; Al(s) -1.85 0.39 0.07; Al(s) 0.92 -1.47 0.05; Ru(s) -1.27 -1.74 -1.26; Al(s) -3.33 -2.29 0.10; Al(s) -0.99 -3.85 0.11; Al(s) -0.10 2.75 0.16"}, "doubts": ["Some of these results are doubtful; see the notes after them."], "notes_on_the_results": {"doubts": ["In DFT 1 of its 5 starts didn't stay whole, and the lowest of those became Ru(CO)3* + Cl*, so this minimum may be a high and short-lived one, whose energy is no guide to how strongly the face binds it."]}, "run_times": ["a search for a fragment's poses with the learned potential PET-MAD (92 atoms): 879 s on 16 vCPUs (Intel Xeon).", "relaxations with a learned potential, and not DFT (92 atoms): 35 s on one shared H100.", "rev-vdW-DF2 relaxation of a slab, 6 runs (84 to 92 atoms): 28 to 374 s each on 16 vCPUs (AMD EPYC, Intel Xeon).", "rev-vdW-DF2 single point on a slab, with a search for lower electronic states, 4 runs (84 to 92 atoms): 16 to 814 s each on 16 vCPUs (AMD EPYC, Intel Xeon).", "r²SCAN+rVV10 single point on a slab, with a search for lower electronic states, 2 runs (84 to 92 atoms): 105 to 117 s each on 16 vCPUs (AMD EPYC).", "optB88-vdW single point on a slab, with a search for lower electronic states, 2 runs (84 to 92 atoms): 30 to 50 s each on 16 vCPUs (AMD EPYC).", "RPBE single point on a slab, with a search for lower electronic states, 2 runs (84 to 92 atoms): 25 to 49 s each on 16 vCPUs (AMD EPYC).", "rev-vdW-DF2 force constants of an adsorbate by finite differences in the DFT code, 2 runs (92 atoms): 276 to 313 s each on 16 vCPUs (AMD EPYC)."]}